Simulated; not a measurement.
{"formula": "BaCo2Sn2O7", "space_group": "C2/m", "property": "Mössbauer parameters", "of": {"nucleus": "119Sn"}, "method": {"name": "r²SCAN", "program": "dft", "known_error": "In our tests its isomer shifts missed 27 measured ones by 0.12 mm/s on average, and its splittings were typically a quarter off, and too large for tin(II)."}, "notes": ["The parameters are for atoms at rest. Velocities are for the γ ray of 23.87 keV. They are calculated without the U, on the structure and in the magnetic order that r²SCAN+U gave. The splitting has the sign of eQVzz, for the excited level's tabulated quadrupole moment Q of −132 mb (Stone, IAEA, INDC(NDS)-0833, 2021).", "The hyperfine field rests on the calculated magnetic order, leaves out its orbital and dipolar parts, and isn't given as a value. At Sb in Pd₂MnSb it was 15% too large (Phys. Rev. C 13, OSTI 7362589).", "The isomer shift is against CaSnO₃ or SnO₂, from the density at the nucleus by a straight line that is fitted to the measured shifts of 27 sites. How well it ranks similar crystals hasn't been tested.", "Spin–orbit coupling is left out, which can move the gradients at and beside Sn. In our tests it moved some heavy elements' by next to nothing, and Bi's in Bi₂Se₃ by over half.", "The gradients are those of the magnetic state, whose order, uneven filling of the orbitals or slight distortion can give a site a gradient or an asymmetry that the structure's symmetry forbids.", "The remaining notes are on the crystal's structure and ground state.", "In our tests on oxides, the gap in r²SCAN with a U missed measured ones by 0.5 eV on average, and was about as often too wide as too narrow.", "r²SCAN+U can choose the wrong magnetic order, or give one to a crystal that really has none.", "With a U, an order of the d orbitals can distort a crystal far more than it really does."], "caution": "The crystal's structure or ground state is in some doubt; see the notes after the results.", "values": {"sites": {"Sn": {"isomer_shift_mm_per_s": 0.11, "quadrupole_splitting_mm_per_s": 0.4, "Vzz_1e21_V_per_m2": -4.78, "asymmetry": 0.02, "Vzz_axis": "towards a neighbouring O", "contact_hyperfine_field_T": null}}}, "structure": {"cell": {"a": 5.888, "b": 5.899, "c": 9.079, "beta": 108.89}, "sites": [["Ba", "2a", 0, 0, 0], ["Co", "4h", 0, 0.2476, 0.5], ["Sn", "4i", 0.3827, 0, 0.7651], ["O", "2b", 0, 0.5, 0], ["O", "4i", 0.2668, 0, 0.5269], ["O", "8j", 0.1266, 0.2485, 0.7565]], "relaxed_in": "r²SCAN+U (U = 2.3 eV on Co)", "starting_structure": "a calculated one from the Alexandria database"}, "ground_state": {"method": "r²SCAN+U", "program": "dft", "energy_above_hull_meV_per_atom": 49, "magnetic_order": "antiferromagnetic"}, "notes_on_the_results": {"notes": ["At Sn the calculation gives a contact hyperfine field of size 1.4 T.", "By Löwdin's projections, Sn's valence shell holds 0.79 s and 1.53 p electrons, of which the p orbital along the axis of Vzz holds 0.51 electrons, and the two across it 0.51 each on average. These counts move charge from anions to cations, so they compare only between sites with like neighbours, and to about 0.03 electron. In our tests an imbalance of under 0.2 electron followed the gradient poorly. In a few test crystals an s electron was worth about +3.6 mm/s of shift, and a p electron −0.4.", "The remaining notes are on the crystal's structure and ground state.", "The crystal's structure is within 0.1 Å of space group I4/mmm.", "The crystal's relaxation began in space group I4/mmm with 12 atoms in the primitive cell, and didn't keep that symmetry.", "The electrons with a U may settle in several states, and this is the lowest that a search found in this cell."]}, "run_times": {"this_property": ["r²SCAN single point (24 atoms, 36 k-points, spin-polarised): 63 s on 4 vCPUs (AMD EPYC).", "r²SCAN single point, 2 runs (24 atoms, 144 k-points, spin-polarised): 48 to 64 s each on 16 vCPUs (AMD EPYC).", "r²SCAN single point with electric field gradients (24 atoms, 144 k-points, spin-polarised): 55 s on 16 vCPUs (AMD EPYC).", "Together these used 49 vCPU-minutes."]}}